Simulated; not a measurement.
{"series": "Loss of OMe from MMe(OMe) as a radical, in the gas", "what_changes": "the central atom, M", "about": "These values are gathered from the members' own records, and the series may have further members that aren't given here. A pair of members is compared in the methods that have both. The methods disagree on it if two put it in opposite orders, each by more than any stated margin, and it's otherwise too close to tell if one is within that margin. Signs are counted likewise. A percentage is null where the mean size is within the margin. Agreement between methods doesn't show that they're right.", "quantities": [{"quantity": "the reaction's enthalpy at 298 K, in kJ/mol", "methods_and_checks": ["Single points, in Gaussian bases, on PBE0-D3(BJ) structures, with shared vibrational and spin–orbit terms. CCSD(T) is in a triple-zeta basis, with MP2's correction to quadruple zeta. A member may never have been made. The check that follows covers only the members that are marked as within it. On 36 measured main-group bond enthalpies (nearly all to H, halogens or alkyls, and none of them to Ga or In), ωB97M-V is off by a mean of 10 kJ/mol (3.1%), and passes the marks that were set beforehand."], "members": [{"member": "ZnMe(OMe)", "ωB97M-V": 355.8, "PBE0-D3(BJ)": 338.6, "r²SCAN-D4": 340.4, "ωB97M(2)": 367.3, "CCSD(T)": 378.1}, {"member": "SeMe(OMe)", "ωB97M-V": 213.0, "PBE0-D3(BJ)": 206.3, "r²SCAN-D4": 201.5, "ωB97M(2)": 226.5, "CCSD(T)": 223.1}, {"member": "TeMe(OMe)", "note": "TeMe has a degenerate ground state, whose spin–orbit lowering (about 22 kJ/mol to first order) is treated only roughly, and may be missed in part or wholly. Every method shares that error.", "ωB97M-V": 201.3, "PBE0-D3(BJ)": 194.2, "r²SCAN-D4": 189.8, "ωB97M(2)": 214.6, "CCSD(T)": 213.2}], "agreement": {"margin": 4.0, "all methods": {"on_each_member's_sign": {"agree": 3, "disagree": 0}, "on_each_pair's_order": {"agree": 3, "disagree": 0}}, "PBE0-D3(BJ) against ωB97M-V": {"on_each_member's_sign": {"agree": 3, "disagree": 0}, "on_each_pair's_order": {"agree": 3, "disagree": 0}, "mean_difference": -10.3, "mean_absolute_difference_as_percent_of_the_mean_size": 4.0, "mean_absolute_difference_in_changes_between_members_as_percent_of_their_mean_size": 6.8}, "r²SCAN-D4 against ωB97M-V": {"on_each_member's_sign": {"agree": 3, "disagree": 0}, "on_each_pair's_order": {"agree": 3, "disagree": 0}, "mean_difference": -12.8, "mean_absolute_difference_as_percent_of_the_mean_size": 5.0, "mean_absolute_difference_in_changes_between_members_as_percent_of_their_mean_size": 2.5}, "ωB97M(2) against ωB97M-V": {"on_each_member's_sign": {"agree": 3, "disagree": 0}, "on_each_pair's_order": {"agree": 3, "disagree": 0}, "mean_difference": 12.8, "mean_absolute_difference_as_percent_of_the_mean_size": 5.0, "mean_absolute_difference_in_changes_between_members_as_percent_of_their_mean_size": 1.3}, "CCSD(T) against ωB97M-V": {"on_each_member's_sign": {"agree": 3, "disagree": 0}, "on_each_pair's_order": {"agree": 3, "disagree": 0}, "mean_difference": 14.8, "mean_absolute_difference_as_percent_of_the_mean_size": 5.8, "mean_absolute_difference_in_changes_between_members_as_percent_of_their_mean_size": 7.9}}}, {"quantity": "the length of the bond that breaks, in Å", "methods_and_checks": ["Relaxed in PBE0-D3(BJ), in the DFT code. On 33 measured gas-phase bond lengths, PBE0-D3(BJ) is off by a mean of 0.009 Å (0.5%), and passes the marks that were set beforehand."], "members": [{"member": "ZnMe(OMe)", "PBE0-D3(BJ)": 1.765}, {"member": "SeMe(OMe)", "PBE0-D3(BJ)": 1.797}, {"member": "TeMe(OMe)", "PBE0-D3(BJ)": 1.962}]}]}